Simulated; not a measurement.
{"material": "amorphous SiO₂ on monolayer MoS₂", "family": "amorphous insulators on monolayer channels", "design": {"channel": "MoS2", "host": "Si", "guest": null, "share": 0.4, "nitrogen": 0}, "what": "one periodic stack of amorphous SiO₂ and monolayer MoS₂, with two interfaces", "formula": "Mo12H8O88S24Si42", "method": "A stack is periodic, with one perfect trigonal prismatic sheet of 12 formula units between the two faces of a film of the insulator. The film was melted and quenched alone by the learned potential PET-MAD, with every mass set to 25 u, and four hydrogens on each face, which extra anions balance (two H₂O in an oxide). Restraints kept it within 21 Å, the anions apart, and each hydrogen on an anion near its face. That potential, with D3's dispersion, laid the sheet on the film and set the stack's height. Then r²SCAN+rVV10 relaxed its atoms for up to about eight steps at Γ, and r²SCAN at one other k-point lined up the sheet and the film's middle by the potentials at their atoms. The insulator's edges are medians over 6 cells of the glass alone, which PET-MAD quenched and r²SCAN relaxed. They are from PBE0 with 1/ε∞ of exact exchange, in one snapshot of PET-MAD's zero-point and 300 K vibrations. The sheet is cut from the 2H crystal, as r²SCAN+rVV10 relaxes that. Its edges are the free sheet's in HSE06, each moved as spin–orbit coupling moves r²SCAN's. The code is our DFT code, but for the crystal, the spin–orbit shifts and the glass's ε∞, which are VASP's.", "check_against_measurements": {"summary": "This method failed its check, against 20 barriers for holes by photoemission on MoS₂ and WS₂ of one or more layers. A change of insulator was 1.31 eV off (root mean square), where 0.5 was allowed and predicting no change gives 1.28. The values were 1.0 eV off, and the worst, one each of TiO₂ and ZnO, 2.5 eV. Three changes of channel on silica were 0.95 eV off, against 0.57. Six conduction edges by internal photoemission were from 0.4 eV too low to 1.4 eV too high. These figures are from before hydrogen was tethered to the anions in the melt. The channel's gap, which the barrier for electrons subtracts, is unchecked, as are the density, the permittivity and the bonds.", "properties": {}}, "caveats": ["The barriers rest on the dipoles of the film's faces, which the potential and the assumed amount of hydrogen set, and the standard errors leave that out. The potential feels no long-range field, and nothing keeps a film unpolarised. So a stack's barriers are for the film's middle, between faces whose own can differ by 2 eV. An insulator that is grown on a sheet may meet it quite differently, and its screening of the sheet's gap isn't included.", "A stack has a gap if r²SCAN gives it over 0.3 eV at its one k-point. The others are averaged in, and the mean is unsound if they are the majority.", "By our own rule, a cell is partly crystallised if its cations' strongest Bragg peak is over half a perfect crystal's. Glassy ones have 0.15 to 0.4 of it, and some lie between.", "The hybrid's gaps of these glasses can miss those of real films by about 2 eV either way. Silica's is 9.9 eV against a measured 8.9 (Afanas'ev and Stesmans, 2000).", "The quick quench leaves defects in some films, such as molecules of water, or silicon with under four anions."], "against_photoemission": "In this design's mean, the insulator's conduction edge over the channel's valence edge is 1.62 eV above one group's measured value. In this design's estimate for four sheets, against channels of more than one layer, the insulator's conduction edge over the channel's valence edge is 1.18 eV above one group's measured value.", "this_stack": {"electron_barrier_ev": null, "hole_barrier_ev": 4.439, "r2scan_gap_at_one_k_point_ev": 2.124}, "mean_of_all_stacks": {"electron_barrier_ev": null, "hole_barrier_ev": 4.207, "percent_with_a_gap": 75.0}, "partly_crystallised": false, "strongest_bragg_peak_of_the_cations": 0.236, "closest_pair_across_without_hydrogen": {"atoms": "S–O", "angstrom": 2.86}, "hydrogens_on_no_anion": 0, "quench_ps": 13.8, "structure_from_learned_potential": {"lattice_angstrom": [[11.0, 0.0, 0.0], [-5.5, 9.526, 0.0], [0.0, 0.0, 27.945]], "sites_fractional": [["Mo", 0.1579, 0.6386, 0.0545], ["S", 0.8235, 0.3052, 0.9993], ["S", 0.8244, 0.3055, 0.1106], ["Mo", 0.3235, 0.9715, 0.0545], ["S", 0.9907, 0.639, 0.9993], ["S", 0.9921, 0.6387, 0.1105], ["Mo", 0.1553, 0.1377, 0.0539], ["S", 0.8241, 0.8064, 0.9994], ["S", 0.823, 0.806, 0.1104], ["Mo", 0.3238, 0.4722, 0.0535], ["S", 0.9886, 0.1387, 0.9987], ["S", 0.9914, 0.1402, 0.1103], ["Mo", 0.4912, 0.8063, 0.0546], ["S", 0.156, 0.472, 0.9986], ["S", 0.1586, 0.4723, 0.1098], ["Mo", 0.4911, 0.305, 0.0535], ["S", 0.1546, 0.9703, 0.9996], ["S", 0.157, 0.9725, 0.1102], ["Mo", 0.657, 0.6389, 0.0545], ["S", 0.323, 0.304, 0.9978], ["S", 0.3238, 0.3042, 0.1077], ["Mo", 0.8236, 0.9732, 0.055], ["S", 0.4919, 0.6409, 0.9987], ["S", 0.4896, 0.6384, 0.1098], ["Mo", 0.6575, 0.1386, 0.055], ["S", 0.3243, 0.8054, 0.9989], ["S", 0.3242, 0.8054, 0.1102], ["Mo", 0.8243, 0.4719, 0.055], ["S", 0.4914, 0.1378, 0.9988], ["S", 0.49, 0.1394, 0.11], ["Mo", 0.9899, 0.8048, 0.0551], ["S", 0.6599, 0.4733, 0.999], ["S", 0.6556, 0.4715, 0.11], ["Mo", 0.9904, 0.3055, 0.0546], ["S", 0.6578, 0.9731, 0.9993], ["S", 0.6568, 0.9724, 0.1105], ["O", 0.2099, 0.0163, 0.7261], ["Si", 0.721, 0.8792, 0.3097], ["Si", 0.504, 0.7801, 0.5748], ["O", 0.1435, 0.7487, 0.4348], ["O", 0.7483, 0.8011, 0.3543], ["Si", 0.0819, 0.0609, 0.4386], ["O", 0.8866, 0.0856, 0.8356], ["O", 0.2884, 0.3574, 0.6014], ["O", 0.4029, 0.0772, 0.3558], ["O", 0.3781, 0.811, 0.5886], ["Si", 0.7828, 0.6746, 0.3602], ["O", 0.2544, 0.2518, 0.758], ["O", 0.3307, 0.6214, 0.3333], ["O", 0.3788, 0.5879, 0.6554], ["O", 0.1874, 0.645, 0.8134], ["O", 0.912, 0.2585, 0.4105], ["O", 0.5904, 0.8716, 0.5285], ["O", 0.9236, 0.2146, 0.6237], ["Si", 0.9608, 0.9896, 0.8417], ["O", 0.4152, 0.6496, 0.2437], ["O", 0.2325, 0.8452, 0.5214], ["O", 0.3362, 0.2101, 0.664], ["Si", 0.1699, 0.7828, 0.2833], ["O", 0.2114, 0.1448, 0.2083], ["Si", 0.7332, 0.6564, 0.2565], ["O", 0.8722, 0.0225, 0.551], ["Si", 0.2217, 0.7573, 0.569], ["O", 0.7888, 0.6227, 0.3058], ["O", 0.926, 0.7163, 0.388], ["Si", 0.3623, 0.1198, 0.4068], ["O", 0.0081, 0.5201, 0.3832], ["Si", 0.7353, 0.0198, 0.5284], ["Si", 0.4104, 0.4995, 0.2422], ["O", 0.1209, 0.0869, 0.5941], ["O", 0.1136, 0.44, 0.6749], ["O", 0.4262, 0.4389, 0.818], ["Si", 0.0681, 0.474, 0.8106], ["O", 0.5182, 0.4766, 0.9054], ["O", 0.9261, 0.427, 0.8419], ["O", 0.708, 0.1905, 0.8519], ["O", 0.812, 0.1848, 0.235], ["Si", 0.2149, 0.2118, 0.6312], ["O", 0.4176, 0.1466, 0.2642], ["O", 0.6633, 0.1862, 0.6981], ["O", 0.1392, 0.3748, 0.3601], ["O", 0.15, 0.5888, 0.5585], ["Si", 0.0544, 0.6841, 0.3864], ["O", 0.9028, 0.3193, 0.3192], ["O", 0.9355, 0.8346, 0.5632], ["Si", 0.9808, 0.4934, 0.555], ["O", 0.9258, 0.6016, 0.541], ["O", 0.2398, 0.9771, 0.8159], ["Si", 0.8552, 0.2618, 0.5818], ["O", 0.7475, 0.8107, 0.2616], ["Si", 0.9478, 0.708, 0.5858], ["O", 0.5609, 0.8458, 0.3097], ["O", 0.3911, 0.2179, 0.8648], ["Si", 0.2651, 0.5561, 0.6966], ["O", 0.7364, 0.3461, 0.7724], ["O", 0.905, 0.2095, 0.7181], ["O", 0.687, 0.0555, 0.7754], ["O", 0.443, 0.6137, 0.5656], ["O", 0.3332, 0.4131, 0.1954], ["Si", 0.201, 0.8841, 0.4696], ["O", 0.07, 0.1844, 0.469], ["Si", 0.9918, 0.3709, 0.3682], ["O", 0.1095, 0.767, 0.6051], ["O", 0.6981, 0.955, 0.6958], ["O", 0.2813, 0.9814, 0.9078], ["Si", 0.2616, 0.075, 0.2441], ["Si", 0.4087, 0.7337, 0.2903], ["O", 0.8764, 0.4109, 0.6019], ["O", 0.4778, 0.2352, 0.7406], ["O", 0.8579, 0.8518, 0.8729], ["Si", 0.7555, 0.345, 0.8295], ["Si", 0.5063, 0.1807, 0.3144], ["Si", 0.523, 0.4037, 0.3791], ["O", 0.2527, 0.6916, 0.7145], ["O", 0.3292, 0.8171, 0.2751], ["O", 0.8104, 0.0484, 0.3106], ["Si", 0.0107, 0.2723, 0.6734], ["O", 0.3995, 0.4423, 0.3763], ["Si", 0.2549, 0.0641, 0.8646], ["Si", 0.6411, 0.3072, 0.7246], ["O", 0.0637, 0.6484, 0.2526], ["Si", 0.1267, 0.9258, 0.7723], ["O", 0.882, 0.9364, 0.6401], ["O", 0.5559, 0.5053, 0.6247], ["Si", 0.9543, 0.9756, 0.5875], ["O", 0.1512, 0.3845, 0.8147], ["O", 0.6293, 0.9193, 0.8598], ["O", 0.6972, 0.7078, 0.6852], ["O", 0.7124, 0.1286, 0.5626], ["O", 0.1627, 0.9212, 0.2643], ["O", 0.3477, 0.011, 0.4479], ["Si", 0.7369, 0.1014, 0.7211], ["Si", 0.1419, 0.6634, 0.7577], ["Si", 0.32, 0.182, 0.7218], ["O", 0.6361, 0.157, 0.3054], ["O", 0.0259, 0.4943, 0.7557], ["Si", 0.6933, 0.5717, 0.6591], ["O", 0.9317, 0.0163, 0.4118], ["Si", 0.4988, 0.384, 0.8578], ["O", 0.0777, 0.7657, 0.7573], ["O", 0.9958, 0.9442, 0.7896], ["O", 0.3199, 0.5089, 0.7432], ["Si", 0.2961, 0.4602, 0.3399], ["O", 0.6835, 0.4491, 0.6942], ["O", 0.6641, 0.5464, 0.3914], ["Si", 0.7233, 0.8542, 0.6608], ["Si", 0.4168, 0.5137, 0.6116], ["O", 0.6176, 0.825, 0.617], ["Si", 0.9176, 0.1393, 0.4421], ["O", 0.0906, 0.9428, 0.471], ["O", 0.1117, 0.2063, 0.6734], ["O", 0.777, 0.0734, 0.4742], ["O", 0.4814, 0.281, 0.4188], ["O", 0.1118, 0.0742, 0.8695], ["O", 0.5733, 0.5364, 0.2457], ["O", 0.838, 0.6582, 0.215], ["O", 0.5466, 0.3389, 0.3294], ["O", 0.9464, 0.3423, 0.5319], ["Si", 0.7294, 0.0643, 0.8309], ["O", 0.8363, 0.6338, 0.6283], ["Si", 0.2878, 0.3957, 0.7849], ["O", 0.2124, 0.1152, 0.4012], ["O", 0.1445, 0.7672, 0.34], ["Si", 0.7896, 0.1775, 0.2923], ["O", 0.6558, 0.4041, 0.8502], ["O", 0.3199, 0.4067, 0.2884], ["H", 0.9825, 0.646, 0.2376], ["H", 0.2817, 0.3087, 0.1996], ["H", 0.8396, 0.7017, 0.1848], ["H", 0.8116, 0.2581, 0.2164], ["H", 0.7614, 0.8293, 0.8756], ["H", 0.5311, 0.8898, 0.8622], ["H", 0.4473, 0.502, 0.9105], ["H", 0.2168, 0.8821, 0.9099]]}, "structure_after_r2scan": {"lattice_angstrom": [[11.0, 0.0, 0.0], [-5.5, 9.526, 0.0], [0.0, 0.0, 27.945]], "sites_fractional": [["Mo", 0.1312, 0.5963, 0.0551], ["S", 0.7974, 0.2633, 0.9995], ["S", 0.7983, 0.2632, 0.1113], ["Mo", 0.2972, 0.9299, 0.0551], ["S", 0.9639, 0.5961, 0.9995], ["S", 0.965, 0.5957, 0.1114], ["Mo", 0.1299, 0.0958, 0.0544], ["S", 0.7978, 0.763, 0.9993], ["S", 0.796, 0.7626, 0.1108], ["Mo", 0.2976, 0.4297, 0.0542], ["S", 0.9632, 0.0964, 0.9988], ["S", 0.9649, 0.0967, 0.1109], ["Mo", 0.4646, 0.7643, 0.0546], ["S", 0.1302, 0.4298, 0.9989], ["S", 0.1324, 0.4297, 0.1108], ["Mo", 0.4644, 0.263, 0.0545], ["S", 0.128, 0.9269, 1.0], ["S", 0.1307, 0.9304, 0.1112], ["Mo", 0.6303, 0.5958, 0.0547], ["S", 0.2974, 0.2622, 0.9981], ["S", 0.2968, 0.2622, 0.109], ["Mo", 0.7976, 0.9304, 0.0551], ["S", 0.4646, 0.5978, 0.9988], ["S", 0.4639, 0.5973, 0.11], ["Mo", 0.6311, 0.0966, 0.0555], ["S", 0.2969, 0.7636, 0.999], ["S", 0.2981, 0.7634, 0.1109], ["Mo", 0.7976, 0.4297, 0.0555], ["S", 0.4652, 0.0961, 0.9994], ["S", 0.4637, 0.0969, 0.1111], ["Mo", 0.9636, 0.762, 0.0557], ["S", 0.6327, 0.4296, 0.9993], ["S", 0.6296, 0.4293, 0.111], ["Mo", 0.9646, 0.2632, 0.0551], ["S", 0.6317, 0.9313, 0.9991], ["S", 0.6307, 0.9296, 0.1111], ["O", 0.2151, 0.022, 0.7245], ["Si", 0.7325, 0.8983, 0.309], ["Si", 0.5101, 0.7874, 0.5739], ["O", 0.1562, 0.771, 0.4361], ["O", 0.7576, 0.8211, 0.3547], ["Si", 0.0926, 0.0796, 0.4402], ["O", 0.8881, 0.091, 0.8323], ["O", 0.2917, 0.3644, 0.6005], ["O", 0.416, 0.0962, 0.3593], ["O", 0.3847, 0.8184, 0.5885], ["Si", 0.794, 0.6959, 0.3615], ["O", 0.2614, 0.2583, 0.7572], ["O", 0.3409, 0.6388, 0.3322], ["O", 0.3844, 0.5965, 0.6538], ["O", 0.1919, 0.651, 0.8115], ["O", 0.9255, 0.2804, 0.414], ["O", 0.5956, 0.8804, 0.5277], ["O", 0.9313, 0.2208, 0.6228], ["Si", 0.9652, 0.9982, 0.8387], ["O", 0.4155, 0.658, 0.2417], ["O", 0.2402, 0.8611, 0.5231], ["O", 0.3427, 0.2184, 0.6631], ["Si", 0.1766, 0.7946, 0.2845], ["O", 0.2067, 0.1529, 0.2108], ["Si", 0.7477, 0.6764, 0.2583], ["O", 0.8768, 0.027, 0.5505], ["Si", 0.2286, 0.7663, 0.5688], ["O", 0.8049, 0.6446, 0.3077], ["O", 0.9371, 0.7382, 0.3899], ["Si", 0.3747, 0.1413, 0.4095], ["O", 0.0176, 0.5403, 0.3862], ["Si", 0.7414, 0.028, 0.5282], ["Si", 0.4201, 0.512, 0.2428], ["O", 0.1267, 0.0937, 0.5933], ["O", 0.1198, 0.4459, 0.6736], ["O", 0.433, 0.4489, 0.8166], ["Si", 0.0733, 0.4803, 0.8088], ["O", 0.5225, 0.4769, 0.9047], ["O", 0.9315, 0.4339, 0.84], ["O", 0.712, 0.1978, 0.8501], ["O", 0.8303, 0.2133, 0.2376], ["Si", 0.2205, 0.2189, 0.6305], ["O", 0.4128, 0.1594, 0.268], ["O", 0.6694, 0.1931, 0.6959], ["O", 0.1461, 0.3942, 0.3601], ["O", 0.1592, 0.5992, 0.5559], ["Si", 0.0649, 0.7047, 0.3881], ["O", 0.902, 0.3364, 0.3239], ["O", 0.9436, 0.8408, 0.5626], ["Si", 0.9901, 0.5014, 0.5536], ["O", 0.9325, 0.6074, 0.5398], ["O", 0.2409, 0.9806, 0.8145], ["Si", 0.8648, 0.2706, 0.5812], ["O", 0.7697, 0.8343, 0.262], ["Si", 0.9529, 0.7124, 0.585], ["O", 0.571, 0.8588, 0.3054], ["O", 0.3981, 0.224, 0.8597], ["Si", 0.2708, 0.5629, 0.6954], ["O", 0.7431, 0.3525, 0.7704], ["O", 0.9101, 0.2153, 0.7173], ["O", 0.6885, 0.0619, 0.7736], ["O", 0.4484, 0.6211, 0.5642], ["O", 0.3588, 0.4201, 0.1958], ["Si", 0.2119, 0.9044, 0.4714], ["O", 0.0787, 0.2003, 0.4715], ["Si", 0.9999, 0.3908, 0.3707], ["O", 0.1134, 0.7688, 0.6053], ["O", 0.704, 0.9616, 0.6943], ["O", 0.282, 0.9954, 0.9072], ["Si", 0.2585, 0.0844, 0.2464], ["Si", 0.4162, 0.7472, 0.2879], ["O", 0.8891, 0.4207, 0.6014], ["O", 0.4832, 0.2388, 0.7396], ["O", 0.8678, 0.8606, 0.8707], ["Si", 0.761, 0.3524, 0.8277], ["Si", 0.5111, 0.1969, 0.3158], ["Si", 0.5319, 0.4237, 0.3799], ["O", 0.2583, 0.6983, 0.7132], ["O", 0.3363, 0.8315, 0.2747], ["O", 0.8164, 0.0675, 0.3121], ["Si", 0.0168, 0.2783, 0.6729], ["O", 0.4071, 0.4601, 0.3762], ["Si", 0.2584, 0.0731, 0.8621], ["Si", 0.6462, 0.3125, 0.7231], ["O", 0.0698, 0.6548, 0.2562], ["Si", 0.1298, 0.931, 0.7705], ["O", 0.8884, 0.9416, 0.6394], ["O", 0.5594, 0.5114, 0.6234], ["Si", 0.9604, 0.9811, 0.5868], ["O", 0.1567, 0.3912, 0.8126], ["O", 0.6312, 0.9263, 0.8584], ["O", 0.7021, 0.7133, 0.684], ["O", 0.7206, 0.1375, 0.5627], ["O", 0.1632, 0.9284, 0.2652], ["O", 0.3595, 0.0339, 0.4514], ["Si", 0.7416, 0.1078, 0.7196], ["Si", 0.1464, 0.6696, 0.756], ["Si", 0.3258, 0.1878, 0.7208], ["O", 0.6393, 0.1725, 0.304], ["O", 0.0309, 0.5002, 0.7537], ["Si", 0.6967, 0.5769, 0.6578], ["O", 0.9446, 0.0372, 0.4123], ["Si", 0.5047, 0.3908, 0.8558], ["O", 0.0809, 0.7708, 0.7555], ["O", 0.9986, 0.9502, 0.7868], ["O", 0.3267, 0.5148, 0.7412], ["Si", 0.3032, 0.4771, 0.3396], ["O", 0.6861, 0.4543, 0.6929], ["O", 0.6732, 0.5671, 0.3919], ["Si", 0.7293, 0.8602, 0.6597], ["Si", 0.421, 0.5208, 0.6103], ["O", 0.6249, 0.8314, 0.6155], ["Si", 0.9283, 0.1571, 0.4437], ["O", 0.1004, 0.9616, 0.473], ["O", 0.1172, 0.2115, 0.673], ["O", 0.7848, 0.0851, 0.4745], ["O", 0.4915, 0.3037, 0.4208], ["O", 0.1177, 0.0879, 0.865], ["O", 0.5848, 0.5603, 0.2512], ["O", 0.8456, 0.6657, 0.2169], ["O", 0.5552, 0.3562, 0.3309], ["O", 0.955, 0.3496, 0.5311], ["Si", 0.7309, 0.0702, 0.8292], ["O", 0.8385, 0.6369, 0.6265], ["Si", 0.2944, 0.4029, 0.7836], ["O", 0.2237, 0.1345, 0.4033], ["O", 0.1562, 0.7844, 0.3416], ["Si", 0.7962, 0.1974, 0.2942], ["O", 0.6625, 0.4133, 0.8477], ["O", 0.3245, 0.4202, 0.2884], ["H", 0.9897, 0.6512, 0.24], ["H", 0.2955, 0.3169, 0.2007], ["H", 0.841, 0.6962, 0.1848], ["H", 0.8314, 0.2879, 0.2195], ["H", 0.7717, 0.836, 0.8762], ["H", 0.5373, 0.904, 0.8664], ["H", 0.4554, 0.5062, 0.9115], ["H", 0.205, 0.9059, 0.9166]]}, "definitions": "The barrier for holes is the channel's valence edge less the insulator's, and that for electrons is the insulator's conduction edge less the channel's. By our own rule, the glass's valence edge passes over one filled level for every 20 anions, which in oxides usually puts it 0.2 to 0.7 eV under the highest, and with nitrogen can put it further. Its conduction edge passes over up to as many empty levels that are spread over fewer than ten atoms.", "notes_on_the_results": {"why_null": "The main method's barriers for electrons are left null, as their mean misses the measurements on this pair by over 1 eV. So are any other method's that miss by as much, and any estimate that is made from them. Those for holes share the same line-up and weren't compared, so they're doubtful too."}, "run_times": ["r²SCAN and HSE06 on the channel in our DFT code, 2 runs (3 to 12 atoms): 8 to 30 s each on 16 vCPUs (AMD EPYC, Intel Xeon).", "melt, quench and vibrations of the glass with PET-MAD, 6 runs (117 atoms): 2,438 to 2,602 s each on 4 vCPUs (AMD EPYC).", "r²SCAN relaxation of the glass in our DFT code, 6 runs (117 atoms): 114 to 294 s each on 16 vCPUs (AMD EPYC, Intel Xeon).", "levels of the glass in our DFT code, once with HSE06 and twice with dielectric-dependent PBE0, 6 runs (117 atoms): 205 to 374 s each on 16 vCPUs (AMD EPYC, Intel Xeon).", "melt and quench of the film with PET-MAD, 16 runs (138 atoms): 1,742 to 2,291 s each on 4 vCPUs (AMD EPYC).", "relaxation of the sheet on the film with PET-MAD and D3, 16 runs (174 atoms): 276 to 835 s each on 4 vCPUs (AMD EPYC).", "r²SCAN+rVV10 relaxation of the stack in our DFT code, 16 runs (174 atoms): 51 to 294 s each on 16 vCPUs (AMD EPYC, Intel Xeon)."]}